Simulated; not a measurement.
{"formula": "SrSc(PO4)2", "space_group": "C2/m", "property": "magnetic moments under pressure", "method": {"name": "r²SCAN, from cells of slightly less and more volume with the shape and atoms relaxed, at 0 K", "program": "dft", "known_error": "In our tests of r²SCAN on three strongly magnetic metals, the net moment's fall with pressure was within 12% of the measured one in two of them, but three times too small in YFe₂, and in 29 crystals whose d ln m/d ln V was 1 or more, another meta-GGA found no magnetic order in half, and typically differed by a factor of two in the rest."}, "notes": ["The remaining notes are on the crystal's structure and ground state.", "r²SCAN can give a metal moments that are too large, or that the real one lacks, and can choose the wrong order."], "caution": "The crystal's structure or ground state is in some doubt; see the notes after the results.", "values": {"log_moment_slope_with_log_volume": 0.01, "hydrostatic_bulk_modulus_GPa": 52.0}, "structure": {"cell": {"a": 8.433, "b": 5.341, "c": 7.395, "beta": 90.85}, "sites": [["Sr", "2a", 0, 0, 0], ["Sc", "2c", 0, 0, 0.5], ["P", "4i", 0.3592, 0, 0.7286], ["O", "4i", 0.2303, 0, 0.5834], ["O", "4i", 0.2957, 0, 0.923], ["O", "8j", 0.0376, 0.2634, 0.2906]], "relaxed_in": "r²SCAN", "starting_structure": "a calculated one from the Alexandria database"}, "ground_state": {"method": "r²SCAN", "program": "dft", "energy_above_hull_meV_per_atom": 118, "magnetic_order": "ferromagnetic"}, "notes_on_the_results": {"notes": ["With 2% less and more volume (steps of 0.02 in ln V), and the shape and atoms relaxed, in the same magnetic order, the pressure changes by +1.00 and −1.08 GPa, which is a bulk modulus of 52.0 GPa. Each 1% of volume changes a by 0.87%, b by 0.09% and c by 0.04%, and the angles too.", "The integral of the spin density's size, which is 0.10 μB per atom, changes by −0.06% when squeezed and by 0.00% when stretched, so d ln m/d ln V is 0.01. The net moment doesn't change.", "The remaining notes are on the crystal's structure and ground state.", "The ground state's Fermi level lies about 0.4 eV below a gap of about 5.0 eV, with 1 hole between them for every 12 atoms. The crystal's carriers and moments are those of holes in its anions' p bands. A functional without exact exchange spreads such holes too far, and so can a hybrid on the same symmetric structure. A real crystal would probably trap them, on single anions or in bonds between two, and not be a magnetic metal."]}, "run_times": {"this_property": ["r²SCAN relaxation in a fixed cell, 7 runs (12 atoms, 576 k-points, spin-polarised): from 26 s (3 steps) to 57 s (6 steps) on 16 vCPUs (AMD EPYC), summing to 4.9 min."]}}